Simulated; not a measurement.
{"formula": "K2NaSnF8", "space_group": "P2/m", "property": "relaxed structure and formation energy", "method": {"name": "r²SCAN", "program": "dft", "known_error": "On oxides and halides in our tests, it missed measured formation enthalpies by 0.07 eV per atom and volumes by 1% on average. Its competing phases and elements may have used any of our builds. Put on one zero, their energies agreed within 0.13 meV per atom in nine of ten, but about one magnetic run in fifty ended in another state."}, "notes": ["The values with spin–orbit coupling rest on a further run, with no atom moved and the spins started along c. All the others leave it out.", "The hull is built from a list of measured and predicted phases of these elements, in the same method. Most of those were relaxed by a learned potential and then loosely by DFT, which in a few left the potential's cell as it was.", "A label such as F1 counts that element's sites, in the structure's order.", "The formation energy is relative to bcc K, bcc Na, grey Sn and F₂ molecules.", "Our list of phases has no other structure of this formula, so none was compared.", "Where the moments lie on non-metals, the gap in r²SCAN can be far narrower than a hybrid functional's.", "r²SCAN can choose the wrong magnetic order, or give one to a crystal that really has none."], "caution": "Some of these results are doubtful; see the notes after them.", "structure": {"cell": {"a": 5.516, "b": 7.039, "c": 5.253, "beta": 90.66}, "sites": [["K", "2i", 0, 0.2536, 0], ["Na", "1g", 0.5, 0, 0.5], ["Sn", "1h", 0.5, 0.5, 0.5], ["F", "2m", 0.1085, 0, 0.3539], ["F", "2n", 0.1935, 0.5, 0.3051], ["F", "4o", 0.3847, 0.2909, 0.7212]], "relaxed_in": "r²SCAN", "before_relaxation": {"source": "a calculated one from the Alexandria database", "space_group": "P2/m", "cell": {"a": 5.204, "b": 7.277, "c": 5.563, "beta": 92.61}, "sites": [["K", "2i", 0, 0.2545, 0], ["Na", "1g", 0.5, 0, 0.5], ["Sn", "1h", 0.5, 0.5, 0.5], ["F", "2m", 0.0853, 0, 0.3439], ["F", "2n", 0.1659, 0.5, 0.3084], ["F", "4o", 0.3921, 0.2939, 0.7163]]}}, "values": {"formation_energy_eV_per_atom": -2.681, "energy_above_hull_meV_per_atom": 63, "cohesive_energy_eV_per_atom": 3.77, "band_gap_eV": 2.41, "gap_is_direct": false, "least_direct_gap_eV": 2.42, "density_g_per_cm3": 3.03, "volume_Å3_per_atom": 16.99, "magnetic_order": "ferromagnetic", "kind_of_order_is_decided_in_this_method": false, "net_moment_μB_per_formula_unit": 1.0, "formation_energy_with_spin_orbit_eV_per_atom": -2.679, "band_gap_with_spin_orbit_eV": 2.41, "dimensions_of_bonding": 3, "is_polar": false, "nearest_neighbours_Å": {"F–F": 1.96, "Sn–F": 1.97, "Na–F": 2.28, "K–F": 2.58}, "neighbours": {"K": "6 F (2 at 2.58, 2 at 2.61 and 2 at 2.64 Å) [KF₆ octahedron, angles 81 to 107°]", "Na": "6 F (2 at 2.28 and 4 at 2.44 Å)", "Sn": "6 F (2 at 1.97 and 4 at 1.98 Å) [SnF₆ octahedron, angles 84 to 96°]", "F1": "1 F at 1.96 Å, 1 Na at 2.28 Å and 2 K at 2.64 Å", "F2": "1 Sn at 1.97 Å and 2 K at 2.58 Å", "F3": "1 Sn at 1.98 Å, 1 Na at 2.44 Å and 1 K at 2.61 Å"}, "shortest_distances_of_other_pairs_Å": {"K–K": 3.47, "Na–Sn": 3.52}, "lowest_mixture_of_other_formulas": [{"formula": "K3SnF9", "space_group": "C2/c", "share_of_atoms": 0.542, "formation_energy_eV_per_atom": -2.559, "structure_is_by_analogy": true}, {"formula": "K2SnF6", "space_group": "P-3m1", "share_of_atoms": 0.188, "formation_energy_eV_per_atom": -2.989, "structure_is_from": "the Materials Project"}, {"formula": "Na2SnF6", "space_group": "P4_2/mnm", "share_of_atoms": 0.188, "formation_energy_eV_per_atom": -2.939, "structure_is_from": "the Materials Project"}, {"formula": "NaF", "space_group": "Fm-3m", "share_of_atoms": 0.083, "formation_energy_eV_per_atom": -2.951, "structure_is_from": "the Materials Project"}], "energy_above_that_mixture_meV_per_atom": 63}, "notes_on_the_results": {"notes": ["DFT reaches this structure both by itself and after a learned potential has taken the relaxation's first steps. No distortion of lower symmetry was looked for, except any that an order of spins or orbitals brings, so the crystal may be unstable against one.", "The lowest orders that were compared lie within 1 meV per magnetic atom of each other, so in this method the crystal would order only below about 10 K, if at all, unless other pairs of spins couple more strongly.", "Through its 6 F, Na shares edges with 2 Sn. Through its 6 F, Sn shares edges with 2 Na. That count leaves out K.", "The magnetic order is undecided, since the lowest states are too close to rank with confidence.", "The band gap is indirect, from Γ to a point near k = (0.33, 0, −0.37). Both edges of the gap belong to the minority spin. The least direct gap within one spin lies at a point near k = (0.36, 0, −0.25). Here k is in the reciprocal axes of the conventional cell."]}, "run_times": {"relaxation_and_ground_state": ["The learned potential PET-MAD, first guess at the structure, which DFT may not use (12 atoms): 14 s on 4 vCPUs (Intel Xeon).", "r²SCAN single point, 21 runs: from 3 s (12 atoms, 36 k-points, light settings) to 16 s (24 atoms, 18 k-points, spin-polarised, light settings) on 4 vCPUs, summing to 2.7 min.", "r²SCAN single point, 3 runs (spin-polarised): from 8 s (12 atoms, 192 k-points) to 19 s (12 atoms, 200 k-points) on 16 vCPUs, summing to 44 s.", "r²SCAN relaxation, 3 runs (12 atoms, spin-polarised): from 5 s (48 k-points, 2 steps) to 9 s (36 k-points, 6 steps) on 16 vCPUs, summing to 23 s.", "r²SCAN single point (12 atoms, 36 k-points, spin-polarised, light settings): 10 s on 4 vCPUs (AMD EPYC).", "r²SCAN single point with band energies, 2 runs (12 atoms, 192 k-points, spin-polarised): 22 s (bands at 109 k-points) and 29 s (bands at 27 k-points) on 16 vCPUs (Intel Xeon).", "r²SCAN single point with band energies (12 atoms, 36 k-points, bands at 19 k-points, spin-polarised): 9 s on 4 vCPUs (AMD EPYC).", "r²SCAN+SOC single point with band energies (12 atoms, 36 k-points, bands at 19 k-points): 22 s on 16 vCPUs (Intel Xeon).", "Together these used 50 vCPU-minutes."]}}